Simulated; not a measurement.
{"formula": "Rb2KNaBr4", "space_group": "P2/m", "property": "spin–orbit splittings at the band edges", "method": {"name": "r²SCAN with spin–orbit coupling", "program": "dft", "known_error": "In our tests on 11 semiconductors with no atom heavier than tellurium, r²SCAN's split-off energies were typically 5% under the measured ones (in Carrier and Wei, arXiv:cond-mat/0403409), while its gaps are usually too narrow, and its spin splittings have had only one test against measurement (Sakano et al., arXiv:1205.3005)."}, "notes": ["The bands, and so the gap, were made self-consistent with spin–orbit coupling, with no atom moved.", "The crystal has an inversion, which with time reversal keeps every level twofold, so no band's spins are split.", "The remaining notes are on the crystal's structure and ground state.", "The gap of a halide in r²SCAN+rVV10 is typically 25 to 35% too narrow, by our tests."], "caution": "Some of these results are doubtful; see the notes after them.", "structure": {"cell": {"a": 7.984, "b": 4.604, "c": 8.069, "beta": 109.13}, "sites": [["Rb", "1a", 0, 0, 0], ["Rb", "1e", 0.5, 0.5, 0], ["K", "1f", 0, 0.5, 0.5], ["Na", "1g", 0.5, 0, 0.5], ["Br", "2m", 0.2555, 0, 0.7272], ["Br", "2n", 0.2709, 0.5, 0.279]], "relaxed_in": "r²SCAN+rVV10", "starting_structure": "a calculated one from the Alexandria database"}, "values": {"r²SCAN_gap_without_the_coupling_eV": 4.88, "r²SCAN_gap_with_the_coupling_eV": 4.72, "valence_top_at": "Γ", "conduction_bottom_at": "Γ", "valence_spin_splitting_meV": 0, "valence_spin_splitting_coefficient_α_eV_Å": 0, "conduction_spin_splitting_meV": 0, "conduction_spin_splitting_coefficient_α_eV_Å": 0}, "ground_state": {"method": "r²SCAN+rVV10", "program": "dft", "energy_above_hull_meV_per_atom": 26, "magnetic_order": "none"}, "notes_on_the_results": {"notes": ["Without the coupling, the valence edge at Γ has three levels within 13 meV. With it, the second pair of levels there lies 8.8 meV lower than the first, and the third 334 meV lower. The closest fit to one threefold level has a split-off energy of 329 meV. That doesn't count as a value, since without the coupling another level lies only 288 meV beyond them, and may be among those pairs.", "Without the coupling, the conduction edge isn't a threefold level that lies clear of the other bands, so it gets no split-off energy."]}, "run_times": {"this_property": ["r²SCAN single point, 2 runs (8 atoms): 8 s (32 k-points) and 10 s (128 k-points) on 4 vCPUs (Intel Xeon).", "r²SCAN single point with band energies, 2 runs (8 atoms, 32 k-points): 6 s (bands at 5 k-points) and 12 s (bands at 96 k-points) on 4 vCPUs (Intel Xeon).", "r²SCAN+SOC single point with band energies (8 atoms, 32 k-points, with a search for the band edges over many further k-points): 8 s on 16 vCPUs (Intel Xeon).", "Together these used 4.5 vCPU-minutes."]}}